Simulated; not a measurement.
{"formula": "BaAu2GaGe", "space_group": "I-4m2", "property": "electric field gradients and quadrupole couplings", "method": {"name": "r²SCAN", "program": "dft", "known_error": "These runs use's own PAW data, which differ from the ground state's."}, "notes": ["The gradients are for atoms at rest. Vzz is the tensor's principal value of largest size. A coupling is the size of eQVzz/h, for the isotope's tabulated quadrupole moment Q (Stone, IAEA, INDC(NDS)-0833, 2021).", "Spin–orbit coupling is left out, which can move the gradients at and beside Au. In our tests it moved some heavy elements' by next to nothing, and Bi's in Bi₂Se₃ by over half."], "caution": "Some of these results are doubtful; see the notes after them.", "values": {"sites": {"Ba": {"Vzz_1e21_V_per_m2": 5.08, "asymmetry": 0.0, "isotope": "137Ba", "quadrupole_coupling_size_MHz": 29.0, "highest_NQR_line_MHz": 14.5}, "Au": {"Vzz_1e21_V_per_m2": -7.7, "asymmetry": 0.46, "Vzz_axis": "at right angles to c", "isotope": "197Au", "quadrupole_coupling_size_MHz": 102, "highest_NQR_line_MHz": 52.7}, "Ga": {"Vzz_1e21_V_per_m2": -3.77, "asymmetry": 0.0, "isotope": "69Ga", "quadrupole_coupling_size_MHz": 15.6, "highest_NQR_line_MHz": 7.79}, "Ge": {"Vzz_1e21_V_per_m2": -6.56, "asymmetry": 0.0, "isotope": "73Ge", "quadrupole_coupling_size_MHz": 31.1, "highest_NQR_line_MHz": 5.18}}}, "structure": {"cell": {"a": 4.625, "c": 10.854}, "sites": [["Ba", "2a", 0, 0, 0], ["Au", "4e", 0, 0, 0.3653], ["Ga", "2c", 0, 0.5, 0.25], ["Ge", "2d", 0, 0.5, 0.75]], "relaxed_in": "r²SCAN", "starting_structure": "a calculated one from the Alexandria database"}, "ground_state": {"method": "r²SCAN", "program": "dft", "energy_above_hull_meV_per_atom": 38, "magnetic_order": "none"}, "notes_on_the_results": {"notes": ["By Löwdin's projections in the DFT code, Au's d orbitals hold 9.58 electrons, and dxy + dx²−y² − (dxz + dyz)/2 − dz² is +0.04, with z along the axis of Vzz. These counts move charge from anions to cations, so they compare only between sites with like neighbours, and to about 0.03 electron. A positive imbalance makes Vzz more positive, but uneven p orbitals, which aren't counted, often outweigh it.", "The gradient at Au is less sure than the known error says. Those of linear gold(I) were 11 to 38% too small, and those of square-planar gold(III) up to 1.9 mm/s off, most of all where the measured one is near zero.", "At Ba, Ga and Ge, a coarser mesh of k-points may change the gradient by up to a quarter, or by 0.04 × 10²¹ V/m² where it is small."]}, "run_times": {"this_property": ["r²SCAN single point with electric field gradients (5 atoms, 3,888 k-points): 70 s on 4 vCPUs (Intel Xeon).", "r²SCAN single point with electric field gradients on a coarser k-mesh as a check (5 atoms, 1,600 k-points): 25 s on 4 vCPUs (Intel Xeon).", "r²SCAN single point (5 atoms, 864 k-points): 40 s on 4 vCPUs (Intel Xeon).", "Together these used 9.0 vCPU-minutes."]}}